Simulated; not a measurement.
{"material": "I-4 Ni₃P(100) on Cmcm ScGe(010)", "family": "joints between two conductors", "design": {"substrate": "ScGe", "film": "Ni3P", "fit": 1}, "method": "One abrupt interface between two stoichiometric slabs in vacuum, at 0 K, with the film strained to the substrate. Indices are on the axes of each space group's standard setting. Each crystal was relaxed beforehand in r²SCAN+rVV10 in VASP. The learned potential PET-MAD ranked its faces and endings, and with D3 chose the arrangement, and but for magnetic metals and some other magnets set the film's thinning and inner displacements and each slab's far face, which DFT holds as they are. r²SCAN+rVV10 in our DFT code (PAW, 480 eV, dipole correction) relaxed up to 6 Å on each side of the interface, and the same atoms of each slab alone, for up to three pairs of endings. The values are those of the pair with the highest work of separation less the cost of its two cuts, which is the potential's less what the bare slabs gain in DFT.", "check_against_measurements": {"summary": "The works were compared with published values for 30 pairs. The 6 pairs of solid elements, whose values rest on estimated surface energies, were 0.27 J/m² off (root mean square), but the 24 of a metal on a carbide, nitride or boride, mostly measured as liquid drops and then raised by 28% (the median by which the solid metals' calculated surface energies exceed their liquids' measured surface tensions), were 1.3 J/m² too high on average, and their differences hardly beat predicting none (1.15 against 1.26 J/m²). The work functions of 41 faces, nearly all of elements, were 0.31 eV off, and 0.11 eV too low on average. Works between other compounds, and the distance, are unchecked. About a fifth of the library was added after this comparison: most of its magnets, ordered alloys and semimetals, every crystal of over 24 atoms, and those with Pr, Nd or a noble gas.", "properties": {"work of separation": {"bar": "missed, with an error in a change of 1.18 J/m², against a bar of 0.45 and 1.44 for predicting no change", "least_change_taken_as_resolved": "1.45 J/m²"}, "contact potential": {"bar": "missed, with an error in a change of 0.41 eV, against a bar of 0.30 and 0.82 for predicting no change", "least_change_taken_as_resolved": "0.45 eV"}}}, "warnings": ["Nothing tests how far the two crystals would react in time, or whether this interface could be grown. Other faces, endings or oxygen contents can give very different values."], "substrate": {"formula": "ScGe", "space_group": "Cmcm", "lattice_lengths_A": [4.009, 10.064, 3.758], "face": "(010)", "cells_in_the_ending": 1, "outer_planes_before_relaxing": "Sc, Ge at 0.5 Å, Ge at 2.3 Å, Sc at 2.7 Å", "on_the_relaxed_bare_face": "each element's outermost atom lies at a depth of 0.0 Å for Sc and 0.2 Å for Ge", "bare_work_function_eV": 2.87}, "film": {"formula": "Ni3P", "space_group": "I-4", "lattice_lengths_A": [8.844, 8.844, 4.317], "face": "(100)", "cells_in_the_ending": 1, "outer_planes_before_relaxing": "Ni, NiP at 0.4 Å, Ni at 0.7 Å, NiP at 1.3 Å (the cut goes through a plane of Ni₂, and leaves it partly filled, with Ni)", "on_the_relaxed_bare_face": "each element's outermost atom lies at a depth of 0.0 Å for Ni and 0.2 Å for P", "note": "The lattice lengths are the unstrained crystal's, and the bare levels the strained film's.", "bare_work_function_eV": 4.8}, "fit": "2 cells of Ni₃P(100) on 5 of ScGe(010), with [001] along [10-2], in 75.3 Å² and 156 atoms; the film is strained by +2.0% and −3.3% in the plane and +1.1% along its normal", "values": {"work_of_separation_J_per_m2": 3.0, "shortest_distance_across_A": 2.3, "contact_potential_eV": 1.93}, "standard_errors": {}, "definitions": {"work_of_separation_J_per_m2": "The energy to part the interface into two relaxed slabs, with the film still strained.", "shortest_distance_across_A": "The shortest distance between an atom of the substrate and one of the film.", "contact_potential_eV": "The film's work function less the substrate's, on the bare faces that join."}, "search": ["the learned potential PET-MAD, with D3's dispersion, relaxed 30 placings of 3 pairs of endings, and has a work of separation of 3.27 J/m² for this one", "ScGe ends, before relaxing and in one cell of its face, in Sc, Ge at 0.5 Å, Ge at 2.3 Å, Sc at 2.7 Å", "Ni₃P ends, before relaxing and in one cell of its face, in Ni, NiP at 0.4 Å, Ni at 0.7 Å, NiP at 1.3 Å (the cut goes through a plane of Ni₂, and leaves it partly filled, with Ni)"], "other_endings": ["in the same DFT with Ni₃P ending in Ni₂, NiP at 0.7 Å, NiP at 1.3 Å, Ni₂ at 1.9 Å (the cut goes through a plane of Ni₃, and leaves it partly filled, with Ni₂), which ranks 0.16 J/m² behind: contact potential +1.87 eV and work of separation 2.81 J/m², with a bare work function of 4.74 eV for Ni₃P and Ni–Ge nearest across (its joined cell's furthest atom, of Ni, moved 1.33 Å; less sure, for a rearranged joined cell)", "in the same DFT with Ni₃P ending in NiP, Ni at 0.4 Å, Ni₂ at 0.8 Å, Ni at 1.2 Å, which ranks 0.28 J/m² behind: contact potential +1.98 eV and work of separation 2.62 J/m², with a bare work function of 4.85 eV for Ni₃P and Ni–Ge nearest across (its joined cell's furthest atom, of Ge, moved 1.33 Å; less sure, for a rearranged joined cell)"], "bonding": "shortest distance across 2.30 Å (Ni–Ge, the film's atom first); contacts within 1.17 times their covalent radii and 0.7 Å of both atoms' shortest: Ni–Ge 8.0 per nm² at 2.30–2.48 Å, Ni–Sc 22.6 per nm² at 2.41–3.04 Å, P–Sc 6.6 per nm² at 2.47–2.95 Å", "structure": {"cell_A": [[-7.516, 4.009, 0.0], [-3.758, -8.017, 0.0], [0.0, 0.0, 40.32]], "symbols": "Sc Ge Ge Sc Sc Ge Ge Sc Sc Ge Ge Sc Sc Ge Ge Sc Sc Ge Ge Sc Sc Ge Ge Sc Sc Ge Ge Sc Sc Ge Ge Sc Sc Ge Ge Sc Sc Ge Ge Sc Sc Ge Ge Sc Sc Ge Ge Sc Sc Ge Ge Sc Sc Ge Ge Sc Sc Ge Ge Sc Ni Ni P Ni Ni P Ni Ni Ni Ni P Ni Ni P Ni Ni Ni Ni P Ni Ni P Ni Ni Ni Ni P Ni Ni P Ni Ni Ni Ni P Ni Ni P Ni Ni Ni Ni P Ni Ni P Ni Ni Ni Ni P Ni Ni P Ni Ni Ni Ni P Ni Ni P Ni Ni Ni Ni P Ni Ni P Ni Ni Ni Ni P Ni Ni P Ni Ni Ni Ni P Ni Ni P Ni Ni Ni Ni P Ni Ni P Ni Ni", "substrate_atoms": 60, "positions_from_the_learned_potential_A": [[-4.71, -4.0, 6.74], [-6.59, -2.0, 6.98], [-4.71, -2.0, 8.87], [-6.58, 0.0, 9.35], [-4.7, -2.0, 11.62], [-6.58, -4.01, 12.09], [-4.7, -0.0, 13.89], [-6.58, -2.0, 14.37], [-4.74, -4.04, 16.66], [-6.64, -2.01, 17.11], [-4.72, -2.08, 18.75], [-6.52, 0.05, 19.22], [-4.71, 0.0, 6.74], [-6.59, 2.01, 6.98], [-4.71, 2.0, 8.87], [-10.34, -4.01, 9.35], [-4.7, 2.0, 11.62], [-6.58, 0.0, 12.09], [-8.46, -4.01, 13.89], [-6.58, 2.0, 14.37], [-4.71, -0.04, 16.62], [-6.52, 2.03, 17.03], [-4.69, 2.06, 18.93], [-10.5, -3.82, 19.59], [-8.47, 0.0, 6.74], [-2.83, -2.0, 6.98], [-0.95, -2.0, 8.87], [-2.83, 0.0, 9.35], [-0.94, -2.0, 11.62], [-2.82, -4.01, 12.09], [-0.94, -0.0, 13.89], [-2.82, -2.0, 14.37], [-8.47, -0.01, 16.66], [-2.83, -2.02, 17.07], [-8.37, 1.97, 18.67], [-2.73, -0.23, 19.46], [-0.95, 0.0, 6.74], [-6.59, -6.01, 6.98], [-4.71, -6.01, 8.87], [-6.58, -4.01, 9.35], [-4.7, -6.01, 11.62], [-2.82, 0.0, 12.09], [-4.7, -4.01, 13.89], [-6.58, -6.01, 14.37], [-0.94, 0.03, 16.63], [-6.67, -6.02, 17.05], [-4.91, -6.03, 18.76], [-6.65, -3.93, 19.61], [-8.47, -4.0, 6.74], [-2.83, -6.01, 6.98], [-8.46, -2.0, 8.87], [-2.83, -4.01, 9.35], [-8.46, -2.0, 11.62], [-10.34, -4.01, 12.09], [-8.46, -0.0, 13.89], [-10.34, -2.0, 14.37], [-8.49, -3.97, 16.7], [-2.8, -5.98, 17.22], [-8.51, -1.86, 19.24], [-3.14, -4.19, 19.84], [-3.11, 0.65, 33.58], [-3.0, -1.78, 33.23], [-1.22, -0.39, 33.23], [-10.09, -2.25, 32.94], [-5.07, -6.35, 32.46], [-4.77, -2.78, 32.65], [-4.69, -0.42, 32.11], [-2.91, -3.91, 31.87], [-7.28, -6.07, 31.51], [-2.35, -0.53, 31.23], [-3.6, -5.94, 30.99], [-5.15, -4.35, 30.84], [-4.23, -2.16, 30.39], [-2.02, -2.5, 30.22], [-5.34, -6.78, 29.86], [-4.08, 0.69, 29.58], [-3.06, -4.39, 29.43], [-6.72, -4.9, 29.07], [-4.99, -3.52, 28.69], [-2.61, -1.05, 28.65], [-8.82, 0.66, 28.14], [-0.89, 0.25, 28.07], [-4.62, -5.45, 27.66], [-2.84, 1.11, 27.36], [-3.5, -3.08, 27.14], [-9.87, -1.57, 26.81], [-3.6, -0.95, 26.58], [-1.41, -1.34, 26.46], [-4.21, -7.17, 25.88], [-5.71, -5.5, 25.72], [-9.08, 0.24, 25.45], [-4.01, -4.3, 25.11], [-3.0, 0.61, 25.0], [-2.96, -1.89, 24.64], [-1.21, -0.46, 24.19], [-10.11, -2.1, 24.09], [-5.01, -6.3, 23.63], [-4.65, -2.73, 23.61], [-4.64, -0.48, 23.29], [-2.87, -3.96, 22.8], [-7.25, -6.06, 22.86], [-2.38, -0.34, 22.3], [-3.61, -5.91, 21.98], [-5.18, -4.12, 22.01], [-4.42, -1.81, 21.08], [-2.24, -2.33, 21.42], [-5.51, -6.34, 21.0], [-4.28, 0.82, 20.97], [-6.87, 2.65, 33.58], [-6.75, 0.22, 33.23], [-4.97, 1.61, 33.23], [-6.33, -4.25, 32.94], [-8.82, -4.34, 32.46], [-8.53, -0.77, 32.65], [-8.45, 1.58, 32.11], [-6.67, -1.91, 31.87], [-11.04, -4.07, 31.51], [-6.11, 1.48, 31.23], [-7.36, -3.94, 30.99], [-8.91, -2.34, 30.84], [-7.99, -0.15, 30.39], [-5.78, -0.5, 30.22], [-9.1, -4.77, 29.86], [-7.83, 2.7, 29.58], [-6.82, -2.39, 29.43], [-10.48, -2.9, 29.07], [-8.75, -1.51, 28.69], [-6.37, 0.95, 28.65], [-5.07, -1.34, 28.14], [-4.65, 2.25, 28.07], [-8.38, -3.45, 27.66], [-6.6, 3.12, 27.36], [-7.26, -1.08, 27.14], [-6.11, -3.57, 26.81], [-7.36, 1.05, 26.58], [-5.17, 0.66, 26.46], [-7.94, -5.16, 25.93], [-9.52, -3.5, 25.73], [-5.32, -1.79, 25.48], [-7.83, -2.28, 25.15], [-6.87, 2.62, 24.98], [-6.74, 0.06, 24.67], [-4.97, 1.47, 24.38], [-6.36, -4.02, 24.25], [-8.85, -4.3, 23.71], [-8.45, -0.8, 23.61], [-8.49, 1.59, 23.26], [-6.68, -1.99, 22.82], [-11.03, -4.07, 22.5], [-6.18, 1.56, 22.65], [-7.36, -4.0, 22.14], [-9.03, -2.53, 21.59], [-8.21, -0.21, 21.49], [-6.02, -0.31, 21.62], [-8.98, -5.0, 21.09], [-7.73, 2.17, 20.87]], "relaxed_positions_A": [[-4.71, -4.0, 6.74], [-6.59, -2.0, 6.98], [-4.71, -2.0, 8.87], [-6.58, 0.0, 9.35], [-4.7, -2.0, 11.62], [-6.58, -4.01, 12.09], [-4.7, 0.0, 13.89], [-6.58, -2.0, 14.37], [-4.76, -4.04, 16.65], [-6.62, -2.03, 17.11], [-4.73, -2.11, 18.8], [-6.55, -0.0, 19.24], [-4.71, 0.0, 6.74], [-6.59, 2.01, 6.98], [-4.71, 2.0, 8.87], [-10.34, -4.01, 9.35], [-4.7, 2.0, 11.62], [-6.58, 0.0, 12.09], [-8.46, -4.01, 13.89], [-6.58, 2.0, 14.37], [-4.71, -0.05, 16.62], [-6.53, 2.01, 17.04], [-4.72, 2.03, 18.98], [-10.52, -3.85, 19.56], [-8.47, 0.0, 6.74], [-2.83, -2.0, 6.98], [-0.95, -2.0, 8.87], [-2.83, 0.0, 9.35], [-0.94, -2.0, 11.62], [-2.82, -4.01, 12.09], [-0.94, 0.0, 13.89], [-2.82, -2.0, 14.37], [-8.48, -0.03, 16.65], [-2.85, -2.05, 17.1], [-8.38, 1.95, 18.68], [-2.74, -0.22, 19.46], [-0.95, 0.0, 6.74], [-6.59, -6.01, 6.98], [-4.71, -6.01, 8.87], [-6.58, -4.01, 9.35], [-4.7, -6.01, 11.62], [-2.82, 0.0, 12.09], [-4.7, -4.01, 13.89], [-6.58, -6.01, 14.37], [-0.96, 0.01, 16.61], [-6.67, -6.03, 17.09], [-4.89, -6.02, 18.78], [-6.65, -3.97, 19.61], [-8.47, -4.0, 6.74], [-2.83, -6.01, 6.98], [-8.46, -2.0, 8.87], [-2.83, -4.01, 9.35], [-8.46, -2.0, 11.62], [-10.34, -4.01, 12.09], [-8.46, 0.0, 13.89], [-10.34, -2.0, 14.37], [-8.49, -3.98, 16.68], [-2.84, -6.01, 17.19], [-8.51, -1.92, 19.09], [-3.08, -4.18, 19.84], [-3.09, 0.68, 33.62], [-2.98, -1.75, 33.28], [-1.2, -0.36, 33.28], [-10.07, -2.21, 32.98], [-5.05, -6.31, 32.51], [-4.75, -2.74, 32.69], [-4.67, -0.39, 32.16], [-2.89, -3.88, 31.92], [-7.26, -6.03, 31.56], [-2.33, -0.49, 31.27], [-3.58, -5.91, 31.04], [-5.13, -4.31, 30.88], [-4.21, -2.12, 30.43], [-2.0, -2.47, 30.26], [-5.32, -6.74, 29.91], [-4.06, 0.73, 29.62], [-3.04, -4.36, 29.48], [-6.7, -4.87, 29.12], [-4.97, -3.48, 28.73], [-2.59, -1.02, 28.7], [-8.8, 0.7, 28.18], [-0.87, 0.28, 28.12], [-4.6, -5.42, 27.7], [-2.82, 1.15, 27.41], [-3.48, -3.05, 27.18], [-9.85, -1.53, 26.85], [-3.58, -0.92, 26.63], [-1.39, -1.31, 26.51], [-4.2, -7.14, 25.91], [-5.7, -5.45, 25.76], [-9.07, 0.29, 25.5], [-4.0, -4.26, 25.14], [-2.99, 0.64, 25.03], [-2.95, -1.86, 24.69], [-1.19, -0.42, 24.21], [-10.09, -2.06, 24.13], [-4.99, -6.26, 23.64], [-4.65, -2.7, 23.63], [-4.63, -0.45, 23.31], [-2.86, -3.93, 22.84], [-7.22, -6.01, 22.86], [-2.36, -0.32, 22.33], [-3.55, -5.88, 22.0], [-5.18, -4.12, 22.03], [-4.38, -1.83, 21.12], [-2.21, -2.32, 21.47], [-5.42, -6.35, 21.01], [-4.25, 0.81, 21.02], [-6.85, 2.69, 33.62], [-6.73, 0.26, 33.28], [-4.95, 1.65, 33.28], [-6.31, -4.22, 32.98], [-8.8, -4.31, 32.51], [-8.51, -0.74, 32.69], [-8.43, 1.62, 32.16], [-6.65, -1.87, 31.92], [-11.02, -4.03, 31.56], [-6.09, 1.52, 31.27], [-7.34, -3.9, 31.04], [-8.89, -2.31, 30.88], [-7.97, -0.12, 30.43], [-5.76, -0.46, 30.26], [-9.08, -4.74, 29.91], [-7.81, 2.73, 29.62], [-6.8, -2.35, 29.48], [-10.46, -2.86, 29.12], [-8.73, -1.48, 28.73], [-6.35, 0.99, 28.7], [-5.05, -1.3, 28.18], [-4.63, 2.29, 28.12], [-8.36, -3.41, 27.7], [-6.58, 3.15, 27.41], [-7.24, -1.04, 27.18], [-6.09, -3.54, 26.85], [-7.34, 1.09, 26.63], [-5.15, 0.7, 26.51], [-7.93, -5.13, 25.95], [-9.51, -3.47, 25.76], [-5.3, -1.76, 25.52], [-7.81, -2.27, 25.19], [-6.85, 2.65, 25.01], [-6.72, 0.09, 24.73], [-4.94, 1.51, 24.4], [-6.35, -4.0, 24.26], [-8.84, -4.28, 23.71], [-8.43, -0.76, 23.68], [-8.48, 1.64, 23.3], [-6.68, -1.96, 22.87], [-11.01, -4.04, 22.51], [-6.18, 1.56, 22.69], [-7.37, -3.94, 22.12], [-9.04, -2.53, 21.43], [-8.2, -0.2, 21.59], [-6.0, -0.3, 21.63], [-9.0, -5.01, 21.13], [-7.73, 2.16, 20.87]], "largest_force_eV_per_A": 0.05}, "run_times": ["structure search with the learned potential PET-MAD and D3 (156 atoms): 345 s on 16 vCPUs (AMD EPYC).", "r²SCAN+rVV10 relaxation of a slab in our DFT code, 7 runs (60 to 156 atoms): 57 to 698 s each on 16 vCPUs (AMD EPYC, Intel Xeon).", "r²SCAN+rVV10 single point of a slab in our DFT code, 7 runs (60 to 156 atoms): 81 to 933 s each on 16 vCPUs (AMD EPYC)."]}